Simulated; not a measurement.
{"formula": "MgV2O2F6", "space_group": "P1", "property": "effective masses", "method": {"name": "r²SCAN+U without spin–orbit coupling or phonons, as the bare bands' conductivity masses, averaged over each edge's carriers at 300 K", "program": "The DFT code and BoltzTraP2 26.3.1"}, "notes": ["A carrier's mass is the harmonic mean over directions.", "The distance to the next band is the least at one k-point, among the states within 0.1 eV of the edge.", "A density-of-states mass is that of one band with both spins which would hold as many carriers.", "The moments are held in their order, which a real crystal may have lost at 300 K. Another order, even of nearly the same energy, can halve or double a heavy mass.", "Values are capped at 50 mₑ. A heavier mass is only rough, and the interpolation's noise can make it far too light.", "These masses can depend strongly on the U, and with the same U two codes differed by a quarter in one of our tests. Real carriers in such a crystal may hop as small polarons, which are left out.", "Coordinates of k are in the reciprocal axes of the conventional cell.", "The remaining notes are on the crystal's structure and ground state.", "In our tests on five chlorides and bromides, the gap in r²SCAN with a U was up to 1.5 eV too narrow. We have tested no fluoride, whose gap may be several eV too narrow.", "r²SCAN+U can choose the wrong magnetic order, or give one to a crystal that really has none.", "A U can give moments to a compound with one d electron that really has none, as it does the metal SrVO₃, and VO₂, whose ions really pair."], "caution": "Some of these results are doubtful; see the notes after them.", "values": {"electron_mass_mₑ": 1.9, "electron_masses_by_direction_mₑ": {"along a": 0.72, "at 3° from b": 5.0, "normal to the ab plane": "over 50"}, "electron_density_of_states_mass_mₑ": 5.0, "effective_density_of_conduction_states_at_300_K_per_cm3": 2.8e+20, "conduction_bottom_at": "near k = (0, 0.14, 0.5)", "distance_to_the_next_conduction_band_of_its_spin_eV": 0.83, "distance_to_the_conduction_bottom_of_the_other_spin_eV": 0.86, "hole_mass_mₑ": 10, "hole_masses_by_direction_mₑ": {"along [1−10]": 3.6, "at 18° from the normal to the ab plane": "over 50", "at 15° from [111]": "over 50"}, "hole_density_of_states_mass_mₑ": 15, "effective_density_of_valence_states_at_300_K_per_cm3": 1.4e+21, "valence_top_at": "zone-boundary point k = (0, 0.5, 0)", "distance_to_the_next_valence_band_of_its_spin_eV": 0.12, "distance_to_the_valence_top_of_the_other_spin_eV": 2.12}, "structure": {"cell": {"a": 5.209, "b": 5.329, "c": 5.935, "alpha": 64.81, "beta": 88.24, "gamma": 87.64}, "sites": [["Mg", "1a", 0, 0, 0], ["V", "1a", 0.3053, 0.0423, 0.4454], ["V", "1a", 0.7889, 0.498, 0.435], ["O", "1a", 0.5473, 0.2232, 0.4561], ["O", "1a", 1.043, 0.3281, 0.3895], ["F", "1a", -0.0245, 0.8328, 0.3881], ["F", "1a", 0.1847, 0.8766, 0.7798], ["F", "1a", 0.3009, 0.1269, 0.1005], ["F", "1a", 0.4818, 0.6966, 0.5032], ["F", "1a", 0.7285, 0.731, 0.0929], ["F", "1a", 0.8267, 0.3346, 0.7902]], "relaxed_in": "r²SCAN+U (U = 1 eV on V)", "starting_structure": "a calculated one from the Materials Project"}, "ground_state": {"method": "r²SCAN+U", "program": "dft", "energy_above_hull_meV_per_atom": 73, "magnetic_order": "ferromagnetic", "kind_of_order_is_decided_in_this_method": false}, "notes_on_the_results": {"notes": ["Electrons, whose edge lies at a point near k = (0, 0.14, 0.5): 0.72 mₑ along a, 5.01 at 3° from b and 21000 normal to the ab plane, with a harmonic mean of 1.90. Their density-of-states mass, that of one band with both spins which would hold as many carriers as all their valleys do, is 4.98 mₑ. At the edge's own wavevector, the next band of its spin lies 0.96 eV higher. Among the states within 0.1 eV of the edge, that vertical distance falls to about 0.83 eV. The other spin's edge lies about 0.86 eV higher.", "Holes, whose edge lies at the zone-boundary point k = (0, 0.5, 0): 3.56 mₑ along [1−10], 130 at 18° from the normal to the ab plane and 1900 at 15° from [111], with a harmonic mean of 10.4. Their density-of-states mass, that of one band with both spins which would hold as many carriers as all their valleys do, is 14.6 mₑ. At the edge's own wavevector, the next band of its spin lies 0.22 eV lower. Among the states within 0.1 eV of the edge, that vertical distance falls to about 0.12 eV. The other spin's edge lies about 2.12 eV lower.", "The gap of these bands, 1.10 eV, is well under HSE06's, 2.74, but HSE06 can overstate the gaps of such compounds, so either may be the nearer.", "The remaining notes are on the crystal's structure and ground state.", "The crystal's relaxation moved far from the starting structure.", "Another structure of this formula, one from the Materials Project in space group P1 too but with its atoms arranged differently, lies 11 meV per atom below the crystal.", "The magnetic order is undecided, since the lowest states are too close to rank with confidence."], "on_the_method": {"known_error": "We have no test on magnets or on bands as narrow as its holes', whose masses depend strongly on the functional and the U, and whose real carriers often hop as small polarons."}}, "run_times": {"this_property": ["r²SCAN+U single point with band energies, 6 runs (11 atoms, 288 k-points, spin-polarised): from 20 s (bands at 1 k-point) to 51 s (bands at 320 k-points) on 16 vCPUs (AMD EPYC), summing to 3.7 min.", "BoltzTraP2, band interpolation and Boltzmann transport (11 atoms, 3 bands, 695 irreducible k-points): 13 s on 4 vCPUs (AMD EPYC).", "Together these used 60 vCPU-minutes."]}}